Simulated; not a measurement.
{"formula": "YCuOSe", "space_group": "P4/nmm", "property": "point defect", "of": {"defect": "Nd on Y's site"}, "method": {"name": "r²SCAN supercell at one k-point, searched from several starting structures in PBEsol, corrected for its size, and set against HSE06's band edges, with the 4f electrons of Nd held in the core, as many as Nd³⁺ has", "program": "VASP 6.6.1, with our DFT code for the band edges and the permittivity, and pydefect 0.10.1 for the correction", "known_error": "This sort of defect wasn't checked systematically, but donors' levels deeper than 0.1 eV were 0.4 eV from measured ones on average, and anion vacancies' 0.6 eV; any level at which the 4f shell of Nd gains or loses an electron is missing, and so is any charge that needs one; formation energies were 0.5 eV off for Schottky and Frenkel pairs, nearly all in halides, and a like calculation of neutral oxygen vacancies was 0.8 eV off."}, "notes": ["Charges from +2 to −2 were calculated, in a supercell of 64 atoms whose images lie 11.0 Å apart. There, at one mean-value k-point, away from Γ, VASP relaxed twelve defect structures with PBEsol, and then, with r²SCAN, the best at each charge that the defect held. A relaxation stops, often at its first step in the second functional, once it is predicted to gain under 4 meV more in the first or 8 meV in the second, and that gain is counted. One that runs out of steps may have up to 50 meV left. The size correction (after Kumagai and Oba) uses a static permittivity of 14 to 21 by axis.", "The 4f electrons of Nd are held in the core, so any band edge, level or trapping that they would bring is left out.", "An electron that might trap itself beside it wasn't sought. Only the nearest neighbours are listed, so longer bonds may be left out. HSE06 often makes so wide a gap too narrow, by a few tenths of an eV or, in the widest, by over 2 eV, so levels may lie further from one edge or both than is given, and one just inside the true gap may be missed. The edges' error also passes into the formation energies of charged states, and of those with a shallow or localised carrier.", "The remaining notes are on the crystal's structure and ground state.", "r²SCAN puts Cu's and Ag's filled d levels too high, so such a compound's gap is typically 0.6 to 1.1 eV too narrow, and can close."], "values": {"host_band_gap_eV": 2.43, "stable_charges": [0], "transition_levels": [], "formation_energy_with_fermi_level_at_valence_band_top_eV": {"0": -0.01}, "formation_energy_with_fermi_level_in_mid_gap_eV": -0.01, "growth_for_these_energies": {"favours_the_defect": "most", "chemical_potentials_from_elements_at_0_K_eV": {"Nd": -4.81, "Y": -5.06}, "in_equilibrium_with": ["the phases into which the crystal would decompose, in its place", "elemental Cu", "solid Cu₃Se₂ from the Materials Project", "solid Y₂O₂Se from the Materials Project", "solid NdCuOSe (structure by analogy)"]}}, "structure": {"origin_choice": 2, "cell": {"a": 3.872, "c": 8.737}, "sites": [["Y", "2c", 0.25, 0.25, 0.3723], ["Cu", "2a", 0.75, 0.25, 0], ["O", "2b", 0.75, 0.25, 0.5], ["Se", "2c", 0.25, 0.25, 0.8185]], "relaxed_in": "r²SCAN", "starting_structure": "a calculated one from the Materials Cloud three-dimensional crystals database, as copied in the data set Massive Atomic Diversity"}, "ground_state": {"method": "r²SCAN", "program": "our DFT code", "energy_above_hull_meV_per_atom": 13, "magnetic_order": "none"}, "notes_on_the_results": {"notes": ["Aligned by the mean electrostatic potential, HSE06's valence-band top lies 0.61 eV below r²SCAN's, and its conduction-band bottom 0.06 eV above r²SCAN's, whose gap is 1.77 eV with the supercell's settings. Unless it is said below, a deep level stays put while those edges move, so its depth changes by that edge's shift.", "The defect is neutral at every Fermi level, with no level in the gap.", "At a charge of 0, it has 4 O at 2.34 Å and 4 Se at 3.17 Å, where Y had 4 O at 2.23 Å and 4 Se at 3.20 Å.", "These energies put the crystal 13 meV per atom above its competing phases of other formulas, which is within the functional's error, so it is taken as level with them, which narrows the chemical potentials' range or fixes them.", "O₂ is taken as no richer than at 1000 K and 1 bar, and all else is at 0 K. When neutral it costs about nothing, so it mixes freely with the host."]}, "run_times": {"this_property": ["Our DFT code, r²SCAN single point (8 atoms, 72 k-points): 7 s on 4 vCPUs (AMD EPYC).", "Our DFT code, HSE06 single point with band energies (8 atoms, 72 k-points, bands at 1 k-point): 24 s on 16 vCPUs (AMD EPYC).", "Our DFT code, r²SCAN single point with band energies (8 atoms, 128 k-points, bands at 4 k-points): 8 s on 4 vCPUs (AMD EPYC).", "Our DFT code, r²SCAN DFPT Γ-point phonons, permittivity and Born charges with their ground state (8 atoms, 100 k-points, further k-points of its own for the field's response): 24 s on 16 vCPUs (AMD EPYC).", "pydefect, finite-size charge corrections, 10 runs: 2 to 3 s each on 4 vCPUs (AMD EPYC), summing to 22 s.", "Its runs, timed or not, include those on the perfect crystal, and any on an element, but not those behind its hull of competing phases."]}}